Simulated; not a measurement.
{"formula": "MnCrSnO6", "space_group": "P4_2nm", "property": "lattice thermal conductivity", "of": {"temperature_K": 600}, "method": {"name": "the phonons' Boltzmann equation with three-phonon, four-phonon and isotope scattering but none by spins, and wave-like tunnelling between branches, on forces from r²SCAN+U", "program": "The DFT code, phono3py 4.13 and FourPhonon 1.3, with our own scripts for the force constants", "known_error": "In our test of r²SCAN near 300 K on 44 crystals that are bonded in three dimensions, it lay typically 13% above single crystals' measured values and 50% above polycrystals', and one in ten was off by a factor of 2. None of those was a metal or a magnet, or held hydrogen."}, "notes": ["The crystal is taken as perfectly ordered, and any mixing of its elements on one kind of site, as in a solid solution, would usually lower the conductivity, and greatly if their masses differ widely.", "The conductivity is a mean over directions, for the perfect lattice as it is at 0 K, whether or not that survives to this temperature.", "The force constants were fitted to the forces in 40 randomly displaced supercells, with Born charges found by perturbation theory with PBEsol+U, on the crystal as relaxed in that, with a U of 2.8 eV on Cr and 3.9 eV on Mn.", "The forces are those of the antiferromagnetic state that was calculated, at 0 K. Heat that the spins carry is left out, and so is their scattering of phonons. That scattering would lower the lattice's part, above all where the spins are disordered. In our test at 300 K, MnF₂, MnO and MnTe, and NiO and Fe₂O₃ with a U, came out at 0.7 to 1.4 times their measured conductivities, but Cr₂O₃ at 3.4 times.", "The strongest bonds set the cubic forces' share, which says little of a loosely held atom.", "The carriers' medians are weighted by the heat that each mode carries, and that of the free path needn't be the product of the other two. These medians follow whichever modes still carry the heat, so more scattering can raise them.", "Branches are counted from the lowest at each wavevector.", "The phonons' mesh has 405 wavevectors, and a listed mode's share of the heat is that of all its equivalent wavevectors together. The modes nearest Γ also stand for the longer waves that the mesh misses, so their shares, and those of the lowest frequencies, depend on the mesh.", "Tunnelling between branches is in the conductivity, and is left out of the shares of the heat and of the medians.", "The heat capacity and the diffusivity too are the vibrations' alone.", "Wavevectors q are in the reciprocal axes of the conventional cell.", "The values leave out spin–orbit coupling.", "The remaining notes are on the crystal's structure and ground state.", "In our tests on oxides, the gap in r²SCAN with a U missed measured ones by 0.5 eV on average, and was about as often too wide as too narrow.", "r²SCAN+U can choose the wrong magnetic order, or give one to a crystal that really has none."], "structure": {"cell": {"a": 4.521, "c": 9.03}, "sites": [["Mn", "2a", 0, 0, 0], ["Cr", "2a", 0, 0, 0.3326], ["Sn", "2a", 0, 0, 0.6639], ["O", "4c", 0.1832, 0.1832, 0.1637], ["O", "4c", 0.2037, 0.2037, 0.49], ["O", "4c", 0.2033, 0.2033, 0.8399]], "relaxed_in": "r²SCAN+U (U = 1.7 eV on Mn and 1 eV on Cr)", "starting_structure": "a calculated one from the Alexandria database"}, "values": {"conductivity_W_per_m_K": 7.9, "conductivity_by_axis_W_per_m_K": {"a": 7.6, "b": 7.6, "c": 8.7}, "isotopically_pure_conductivity_W_per_m_K": 8.0, "conductivity_in_100_nm_grains_W_per_m_K": 5.9, "conductivity_by_axis_within_one_100_nm_grain_W_per_m_K": {"a": 5.8, "b": 5.8, "c": 6.1}, "frequency_below_which_heat_is_carried_in_100_nm_grains_cm-1": {"50%": 113, "90%": 297}, "percent_of_heat_by_the_lowest_three_branches_in_100_nm_grains": 58, "lattice_thermal_diffusivity_mm2_per_s": 2.2, "isochoric_heat_capacity_MJ_per_m3_K": 3.68, "heat_carriers": {"median_free_path_nm": 24, "median_speed_km_per_s": 4.0, "median_lifetime_ps": 5.3, "percent_of_heat_capacity_that_carries_half_the_heat": 0.82}, "frequency_below_which_heat_is_carried_cm-1": {"50%": 91, "90%": 267}, "percent_of_heat_by_frequency_cm-1": {"0 to 50": 14, "50 to 100": 39, "100 to 150": 22, "150 to 200": 9, "200 to 250": 4, "250 to 300": 5, "300 to 350": 2, "over 350": 4}, "percent_of_heat_by_branch": {"1": 29, "2": 19, "3": 20, "4": 4, "5": 7, "6": 2, "7 to 54": 18}, "modes_that_carry_the_most_heat": [{"branch": 3, "at": "q = (0, 0, 1/5)", "equivalent_wavevectors": 2, "frequency_cm-1": 65, "speed_km_per_s": 8.6, "lifetime_ps": 26, "percent_of_heat": 5.1}, {"branch": 3, "at": "q = (1/9, 0, 1/5)", "equivalent_wavevectors": 8, "frequency_cm-1": 87, "speed_km_per_s": 7.5, "lifetime_ps": 8.5, "percent_of_heat": 4.7}, {"branch": 3, "at": "q = (1/9, 0, 0)", "equivalent_wavevectors": 4, "frequency_cm-1": 59, "speed_km_per_s": 7.0, "lifetime_ps": 14, "percent_of_heat": 4.2}, {"branch": 1, "at": "q = (1/9, 0, 0)", "equivalent_wavevectors": 4, "frequency_cm-1": 36, "speed_km_per_s": 4.3, "lifetime_ps": 34, "percent_of_heat": 3.7}, {"branch": 1, "at": "q = (1/9, 0, 1/5)", "equivalent_wavevectors": 8, "frequency_cm-1": 46, "speed_km_per_s": 4.0, "lifetime_ps": 22, "percent_of_heat": 3.4}, {"branch": 2, "at": "q = (1/9, 0, 1/5)", "equivalent_wavevectors": 8, "frequency_cm-1": 59, "speed_km_per_s": 5.3, "lifetime_ps": 8.7, "percent_of_heat": 2.4}, {"branch": 1, "at": "q = (2/9, 1/9, 0)", "equivalent_wavevectors": 8, "frequency_cm-1": 69, "speed_km_per_s": 6.3, "lifetime_ps": 7.1, "percent_of_heat": 2.1}, {"branch": 1, "at": "q = (2/9, 1/9, 1/5)", "equivalent_wavevectors": 16, "frequency_cm-1": 71, "speed_km_per_s": 4.4, "lifetime_ps": 7.4, "percent_of_heat": 2.1}], "heat_capacity_weighted_anharmonic_linewidth_percent_of_frequency": 2.5, "cubic_forces_at_classical_thermal_displacements_percent_of_harmonic": 19, "four_phonon_percent_of_heat_carrying_phonons_scattering": 5, "tunnelling_percent_of_conductivity": 10}, "ground_state": {"method": "r²SCAN+U", "program": "dft", "energy_above_hull_meV_per_atom": 67, "magnetic_order": "antiferromagnetic"}, "notes_on_the_results": {"notes": ["The conductivity would be 5% higher without four-phonon scattering, and unchanged in the relaxation-time approximation.", "Our own correction for the longest sound waves, which phono3py's mesh samples poorly, gives 13% of the conductivity.", "The grains' walls are taken to scatter every phonon. The conductivity in grains includes 0.77 W/(m K) of tunnelling, which was calculated again with the walls' scattering added to the modes' widths. The values by axis within one grain include tunnelling.", "Tunnelling isn't calculated again for the mean values without four-phonon scattering and with one isotope of each element, but is held at 0.77 W/(m K).", "By the fitted force constants, the lowest optical mode at Γ is 117 cm⁻¹, moving the atoms mostly perpendicular to c, with 80% of its kinetic energy on Sn; and the lowest mode of the waves that double the cell, at Z, is 69 cm⁻¹, moving the atoms mostly perpendicular to c, with 50% of its kinetic energy on Sn, 21% on O, 15% on Cr and 14% on Mn. A mode can be low because its atoms are heavy, so these shares needn't show which atom is held most loosely.", "A separate calculation of its harmonic spectrum, by frozen waves, found no imaginary mode at its own wavevectors."]}, "run_times": {"this_property": ["Drawing of randomly displaced supercells: 2 s on 4 vCPUs (AMD EPYC).", "r²SCAN+U single point, 44 runs (spin-polarised): from 48 s (108 atoms, 6 k-points) to 8.0 min (180 atoms, 12 k-points) on 16 vCPUs (AMD EPYC), summing to 1.7 h.", "PBEsol+U single point, 2 runs (36 atoms, 32 k-points, spin-polarised): 26 to 28 s each on 4 vCPUs (AMD EPYC).", "PBEsol+U single point, 2 runs (36 atoms, spin-polarised): 19 s (100 k-points) and 21 s (128 k-points) on 16 vCPUs (AMD EPYC).", "PBEsol+U search for the lowest filling of the orbitals (36 atoms, 9 k-points, spin-polarised, light settings): 1.8 min on 4 vCPUs (AMD EPYC).", "PBEsol+U relaxation (36 atoms, 75 k-points, spin-polarised, 5 steps): 32 s on 16 vCPUs (AMD EPYC).", "PBEsol+U single point with band energies, 2 runs (36 atoms, 100 k-points, spin-polarised): 19 s (bands at 7 k-points) and 34 s (bands at 38 k-points) on 16 vCPUs (AMD EPYC).", "PBEsol+U DFPT permittivity and Born charges with their ground state (36 atoms, 100 k-points, further k-points of its own for the field's response, spin-polarised): 81 s on 16 vCPUs (AMD EPYC).", "phono3py and FourPhonon, phonon Boltzmann transport with three-phonon scattering and randomly sampled four-phonon processes, after a fit of force constants to given forces (18 atoms, 405 three-phonon q-points): 3.5 min on 16 vCPUs (Intel Xeon).", "Together these used 30 vCPU-hours."]}}